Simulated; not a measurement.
{"formula": "Ag2HgSnTe2S2", "space_group": "Fmm2", "property": "surface energy and work function", "of": {"face": "(0 0 1)", "terminations": ["half a plane of Ag, with 2 S at 1.18 Å beneath it as cut", "half a plane of Ag, with 2 Te at 1.83 Å beneath it as cut"]}, "method": {"name": "r²SCAN+rVV10 on a slab", "program": "dft", "known_error": "In our r²SCAN tests, work functions were 0.2 eV too low on average and up to 0.7 (37 faces of 16 crystals), and five elements' mean surface energies within 21% of measurement; compounds' are untested."}, "notes": ["The surface stress is rough: in our test on one face of a metal, it went from 0.8 to 1.9 N/m with the mesh and the thickness.", "The cut leaves half of one plane on each side, and a face that ends in a whole plane can have very different values.", "The cut breaks 5.4 Ag–S (2.51 Å) and 5.4 Ag–Te (2.79 Å) bonds per nm², for the two new faces together.", "The slab's two sides differ, so its energy and stress are their means, and any pair of numbers is in the order of the terminations.", "The slab is bare and stoichiometric. A learned potential (PET-OMat) chose its cut and starting positions, from which r²SCAN+rVV10 relaxed it, with its middle held. A reconstruction may have been missed, and no other thickness was tried.", "The values leave out spin–orbit coupling.", "The remaining notes are on the crystal's structure and ground state.", "r²SCAN+rVV10 puts Cu's and Ag's filled d levels too high, so such a compound's gap is typically 0.6 to 1.1 eV too narrow, and can close."], "caution": "Some of these results are doubtful; see the notes after them.", "structure": {"cell": {"a": 8.416, "b": 8.862, "c": 12.253}, "sites": [["Ag", "8b", 0.25, 0.25, 0], ["Hg", "4a", 0, 0, 0.2178], ["Sn", "4a", 0, 0, 0.7135], ["Te", "8c", 0, 0.2448, 0.8508], ["S", "8d", 0.2366, 0, 0.5963]], "relaxed_in": "r²SCAN+rVV10", "starting_structure": "a calculated one from the Open Quantum Materials Database", "slab": {"atoms": 24, "thickness_A": 18.4, "surface_cell": {"a": 6.11, "b": 6.11, "gamma": 93.0}}}, "values": {"mean_surface_energy_J_per_m2": 0.38, "work_function_eV": [5.25, 4.15], "mean_tensile_surface_stress_averaged_over_directions_N_per_m": -0.2, "outer_atoms_move_out_from_slab_middle_A": [{"Ag": -0.98}, {"Ag": -1.41}]}, "ground_state": {"method": "r²SCAN+rVV10", "program": "dft", "energy_above_hull_meV_per_atom": 80, "magnetic_order": "none"}, "notes_on_the_results": {"notes": ["Relaxing moves Ag atoms by up to 1.4 Å, so the values are of a face that has rearranged, and may no longer end as it was cut.", "The atoms of so soft a crystal can stay where the learned potential left them, with forces under the limit, so the outer atoms' moves are unsure."]}, "run_times": {"this_property": ["The learned potential PET-OMat, first guess at the structure, which DFT may not use (8 atoms): 12 s on 4 vCPUs (AMD EPYC).", "The learned potential PET-OMat, screening and relaxations of candidate slabs, 3 runs (at most 112 atoms): from 40 s (1 face) to 4.7 min (13 faces) on 16 vCPUs, summing to 6.3 min.", "r²SCAN+rVV10 relaxation in a fixed cell, 5 runs (cell with vacuum): from 54 s (24 atoms, 25 k-points, 9 steps) to 6.2 min (48 atoms, 18 k-points, 9 steps) on 16 vCPUs, summing to 13 min.", "r²SCAN+rVV10 single point, 9 runs: from 18 s (8 atoms, 891 k-points) to 4.8 min (48 atoms, 40 k-points, cell with vacuum) on 16 vCPUs, summing to 14 min.", "r²SCAN+rVV10 single point with band energies (48 atoms, 40 k-points, bands at 17 k-points, cell with vacuum): 5.5 min on 16 vCPUs (Intel Xeon).", "Together these used 10 vCPU-hours.", "These runs were for 5 cuts of its faces together."]}}